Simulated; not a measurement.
{"what": "the Ti 2p, O 1s and N 1s XPS lines at a defect", "defect": "Ti in place of Al", "place": "2.2 Å from the electrode's outer plane at interface 1", "stack": "amorphous Al₂O₃ between TiN(001) electrodes with 5.2 more O per nm²", "series": ["XPS lines: Impurities in place of the oxide's cation at interface 1, in a stack of amorphous Al₂O₃ between TiN(001) electrodes with 5.2 more O per nm², by the element", "XPS lines: Ti in place of the oxide's cation at the interface, for amorphous Al₂O₃ between electrodes, by the electrode"], "model": "The clean cell has 312 atoms and an area of 116 Å², with sides of 10.8 and 10.8 Å. It repeats the electrode and the oxide with no vacuum, so it's a shorted capacitor with two interfaces, whose outer planes of metal are 18.9 Å apart. The electrode is 5 atomic planes of rock-salt TiN(001). It has r²SCAN's lattice. The oxide has 6 O atoms beyond its formula for each interface. So thin a glass lies partly in layers along the electrodes. The learned potential PET-MAD melted the oxide and cooled it over 19 ps to its bulk's density, with springs that kept the electrode whole and the layers from mixing. r²SCAN took the lowest of 3 such stacks, tried 14 local disturbances on it (none of the last round lowered it by over 0.06 eV), and relaxed its atoms and period. It is one model, and a real interface has many structures. A barrier comes from a straight line through the oxide's inner potentials, extended towards the metal, though in a glass they can bend. ", "method": "XPS binding energies by ΔSCF in VASP 6.6.1, with plane waves to 420 eV and PAW potentials, in the meta-GGA r²SCAN, the meta-GGA LAK and the GGA PBEsol, each self-consistent. A binding energy is the total energy with one core electron taken from one atom, less the ground state's, with the atoms held. The valence electrons relax about the hole. The hole is spherical and has no spin, and the other core electrons are frozen, so there are no multiplets, spin–orbit splittings, satellites or widths. The structures were relaxed beforehand in our DFT code's r²SCAN. The runs have the one k-point (¼, ¼, 0), 0.2 eV of Gaussian smearing and no spin. The electron goes to the Fermi level, so the cell stays neutral. The hole's periodic images are removed by this study's own model of a Gaussian charge between grounded plates, with the oxide's calculated optical permittivity. The metal's electrons screen the hole, partly on its own atom, whose gain is counted in the bands within about 1 eV of the Fermi level. Holes are made only in the metal and within about 5.5 Å of it, since in so small a cell a further one and its images can pull the oxide's conduction band down to the Fermi level. The defect has the lowest form that a search found near its site, from starts that were built by rule or proposed by learned potentials. It's named as it was built, and its bonds show what it became. Only a few of the added and near atoms have a hole. Most near ones were picked for a bond to an added atom or for the largest change of their potential in our DFT code, so they aren't typical. The Fermi level sets its charge. Its own images are removed by that model too, with the static permittivity and a charge that is fitted to the far atoms' levels. The PAW files are Al_GW, N, O and Ti_sv. Where mixing didn't settle, a run went on by direct minimisation, and any error from FEXCP is that first try's.", "known_errors": "Against measurements, this study's HSE06 values (r²SCAN's at metals) were off on average by 0.32 eV (28.4%) in 55 shifts of atoms at interfaces or defects (with the right sign in 50 of the 51 of 0.3 eV or more), 0.33 eV (12.1%) in 16 shifts between layers (with the right sign in 16 of the 16 of 0.3 eV or more) and 0.42 eV (42% of a typical shift of 1 eV) in 38 lines counted from another element's or from a metal's Fermi level. Our marks are 25% with nine right signs in ten for each of the first two groups, and 0.5 eV for the third. By those, the first misses. Without GeO₂'s values, whose miss led us to change Ge's PAW file, the first group was 0.29 eV (26.6%) off, and the first misses. 49 more measured values have no calculated one. A measured peak's assignment to a bonding is itself often inferred, and some were measured on another shell, as Ga's and Ge's 3d. Of the shifts in the first two groups, O's 12 were 0.50 eV (32.1%) off. As a test of the frozen core, HSE06's shifts between gas molecules were set against all-electron ΔSCF in PySCF: Ti 2p was, in one shift, 0.29 eV (7%) too large; O 1s was, on average over 15 shifts, 0.02 eV (1%) off; N 1s was, on average over 5 shifts, 0.07 eV (2%) off. The oxide's binding energies include this model's interface dipole, and are probably too high: against 18 measurements, such stacks' barriers for electrons in our DFT code's HSE06 were 0.8 eV off on average (25%) with oxidised interfaces and 1.3 eV (42%) with stoichiometric ones, mostly too low. In r²SCAN, in two stacks on Ru, a 4 × 4 mesh of k-points lowered the metal's line by 0.12 to 0.13 eV, which can be most of a metal atom's shift, and six of the oxide's by up to 0.06 eV (6% of a shift of 1 eV). In four stacks, twice the area moved eight of the oxide's lines by −0.07 to +0.12 eV. It raised most those whose hole draws part of an electron into the oxide, as happens where the barrier is low. ", "notes": ["A hole within 3.5 Å of the metal can take much of an electron from it. Its value is then that of this well-screened state, which lies up to about 1 eV under the poorly screened one, may hold only part of the line's intensity, and doesn't count in a mean line. That is so in r²SCAN, LAK and PBEsol for Ti313 with the defect."], "conventions": "A shift is positive where the binding energy is higher, and counts from a layer's mean line in the clean stack: Ti 2p and N 1s from that of the electrode and O 1s from that of the amorphous Al₂O₃. A mean line is that of the layer's regular inner atoms, with their mean initial state and the mean screening of up to three of them. In the oxide they are those 3 to 5.5 Å from the metal, which screens them more than it would a thick film, and so unevenly that this zero is uncertain by a few tenths of an eV. A shift's initial-state part is that of the core's Kohn–Sham level in the ground state, and its final-state part is the rest, which comes from how the hole is screened. Each binding energy is calculated as a difference from the same line in a gas, and put on an absolute scale by the measured Ti 2p₃/₂ at 465.4 eV in TiCl₄ (as given in Kahk, Faraday Discuss., 236, 364, 2022), O 1s at 539.9 eV in H₂O (as given in Huang, J. Chem. Theory Comput., 20, 7990, 2024) and N 1s at 405.56 eV in NH₃ (as given in Huang, J. Chem. Theory Comput., 20, 7990, 2024). A shift uses no measured value. Bader charges are our DFT code's, in r²SCAN, without the hole. Atoms keep their numbers in the clean stack. A depth counts from the plane that divides two layers, which an interface's own atoms can lie on either side of. Added atoms follow the last. A change is an atom's binding energy with the defect, less its own in the clean stack. Places in Å count from the defect's centre, with z across the layers.", "mean_lines_of_the_clean_stack": [{"line": "Ti 2p", "layer": "electrode", "inner_atoms": 13, "of_which_a_hole_counts_in_the_mean": 1, "shift_eV": "the zero", "Ti 2p₃/₂ binding energy from the Fermi level, eV": {"r²SCAN": 455.04, "LAK": 454.91, "PBEsol": 455.49}, "standard_deviation_of_their_initial_state_shifts_in_PBEsol_eV": 0.03}, {"line": "N 1s", "layer": "electrode", "inner_atoms": 13, "of_which_a_hole_counts_in_the_mean": 1, "shift_eV": "the zero", "N 1s binding energy from the Fermi level, eV": {"r²SCAN": 397.29, "LAK": 397.24, "PBEsol": 397.5}, "standard_deviation_of_their_initial_state_shifts_in_PBEsol_eV": 0.02}, {"line": "O 1s", "layer": "amorphous Al₂O₃", "inner_atoms": 29, "of_which_a_hole_counts_in_the_mean": 3, "shift_eV": "the zero", "O 1s binding energy from the Fermi level, eV": {"r²SCAN": 530.75, "LAK": 530.79, "PBEsol": 530.82}, "standard_deviation_of_their_initial_state_shifts_in_PBEsol_eV": 0.58, "part of the line that is screening by the other layers, in the continuum model, eV": -0.48}], "the_same_atoms_in_the_clean_stack": [{"atom": "O150", "place": "3.9 Å into the amorphous Al₂O₃ from the electrode's outer plane at interface 1", "bonds_angstrom": {"Al175": 1.841, "Al212": 1.902, "Al224": 1.912}, "bond_angles_degrees": [95, 105, 127], "bader_charge": -1.69, "O 1s shift, eV": {"r²SCAN": -0.71, "LAK": -0.72, "PBEsol": -0.68}, "parts_of_PBEsol's_shift_eV": {"initial_state": -0.38, "final_state": -0.3}, "O 1s binding energy from the Fermi level, eV": {"r²SCAN": 530.05, "LAK": 530.07, "PBEsol": 530.15}, "its_gain_of_electrons_with_the_hole_in_r²SCAN": 0.0}, {"atom": "N113", "place": "in the electrode's outer plane at interface 1", "bonds_angstrom": {"Ti95": 2.046, "Ti117": 2.137, "Ti124": 2.17, "Ti118": 2.173, "Ti125": 2.205, "Al175": 2.339}, "bader_charge": -1.77, "N 1s shift, eV": {"r²SCAN": -0.87, "LAK": -0.9, "PBEsol": -0.82}, "parts_of_PBEsol's_shift_eV": {"initial_state": -0.74, "final_state": -0.08}, "N 1s binding energy from the Fermi level, eV": {"r²SCAN": 396.42, "LAK": 396.34, "PBEsol": 396.68}}], "with_the_defect": [{"place": "2.2 Å into the amorphous Al₂O₃ from the electrode's outer plane at interface 1", "new_bonds_angstrom": {"N113–Ti313": 2.27, "O150–Ti313": 1.85, "O233–Ti313": 1.98, "O255–Ti313": 2.01, "O272–Ti313": 1.95, "O302–Ti313": 1.98}, "atoms_with_a_hole": [{"atom": "Ti313", "which": "added", "place": "2.2 Å into the amorphous Al₂O₃ from the electrode's outer plane at interface 1", "bonds_angstrom": {"O150": 1.853, "O272": 1.954, "O302": 1.981, "O233": 1.983, "O255": 2.009, "N113": 2.27}, "bader_charge": 2.29, "Ti 2p shift, eV": {"r²SCAN": 1.78, "LAK": 1.82, "PBEsol": 1.55}, "parts_of_PBEsol's_shift_eV": {"initial_state": 1.38, "final_state": 0.17}, "Ti 2p₃/₂ binding energy from the Fermi level, eV": {"r²SCAN": 456.81, "LAK": 456.74, "PBEsol": 457.04}, "its_gain_of_electrons_with_the_hole_in_r²SCAN": 1.11}, {"atom": "O150", "which": "bonded to the added Ti", "place": "3.9 Å into the amorphous Al₂O₃ from the electrode's outer plane at interface 1", "bonds_angstrom": {"Ti313": 1.853, "Al212": 1.978, "Al224": 1.995}, "bond_angles_degrees": [96, 104, 127], "bader_charge": -1.4, "O 1s shift, eV": {"r²SCAN": -0.51, "LAK": -0.54, "PBEsol": -0.51}, "parts_of_PBEsol's_shift_eV": {"initial_state": 0.64, "final_state": -1.15}, "O 1s binding energy from the Fermi level, eV": {"r²SCAN": 530.24, "LAK": 530.25, "PBEsol": 530.31}, "its_gain_of_electrons_with_the_hole_in_r²SCAN": 0.0, "change_eV": {"r²SCAN": 0.19, "LAK": 0.18, "PBEsol": 0.17}, "parts_of_PBEsol's_change_eV": {"initial_state": 1.02, "final_state": -0.85}}, {"atom": "N113", "which": "bonded to the added Ti", "place": "in the electrode's outer plane at interface 1", "bonds_angstrom": {"Ti95": 2.11, "Ti117": 2.156, "Ti124": 2.172, "Ti118": 2.19, "Ti125": 2.21, "Ti313": 2.27}, "bader_charge": -1.73, "N 1s shift, eV": {"r²SCAN": -0.61, "LAK": -0.63, "PBEsol": -0.57}, "parts_of_PBEsol's_shift_eV": {"initial_state": -0.44, "final_state": -0.13}, "N 1s binding energy from the Fermi level, eV": {"r²SCAN": 396.68, "LAK": 396.61, "PBEsol": 396.93}, "change_eV": {"r²SCAN": 0.26, "LAK": 0.27, "PBEsol": 0.25}, "parts_of_PBEsol's_change_eV": {"initial_state": 0.3, "final_state": -0.05}}], "near_atoms_angstrom": {"Ti313": [0.0, 0.0, 0.0], "O150": [-0.38, -0.69, 1.67], "O272": [-0.53, 1.85, -0.34], "O302": [1.93, 0.36, -0.28], "O233": [0.41, -1.91, -0.35], "O255": [-1.98, -0.2, -0.3], "N113": [0.03, 0.0, -2.27], "Al212": [0.6, -2.39, 1.41], "Al169": [-2.42, 1.74, -0.08], "Al224": [-2.36, -0.47, 1.87], "Ti124": [0.46, -2.12, -2.19], "Ti118": [-0.33, 2.16, -2.19], "Ti125": [-2.13, -0.47, -2.21], "Ti117": [2.14, 0.43, -2.23], "O164": [-2.32, 1.43, 1.67], "O207": [2.3, -1.55, 1.61], "Al277": [3.25, -0.36, 0.67]}, "PBEsol's initial-state changes of the near atoms' lines, with no hole, eV": {"O150 1s": 1.02, "O272 1s": 0.29, "O302 1s": 0.25, "O233 1s": 0.35, "O255 1s": 0.27, "N113 1s": 0.3, "Al212 2p": 0.28, "Al169 2p": 0.09, "Al224 2p": 0.25, "Ti124 2p": 0.08, "Ti118 2p": 0.04, "Ti125 2p": 0.03, "Ti117 2p": -0.02, "O164 1s": 0.16, "O207 1s": 0.18, "Al277 2p": 0.07}}], "agreement_of_the_functionals_on_the_changes": {"margin": 0.1, "all methods": {"on_each_atom's_sign": {"agree": 2, "disagree": 0}, "on_each_pair's_order": {"agree": 0, "disagree": 0, "too_close_to_tell": 1}}, "LAK against r²SCAN": {"on_each_atom's_sign": {"agree": 2, "disagree": 0}, "on_each_pair's_order": {"agree": 0, "disagree": 0, "too_close_to_tell": 1}, "mean_difference": 0.0, "mean_absolute_difference_as_percent_of_the_mean_size": 4.4, "mean_absolute_difference_in_changes_between_atoms_as_percent_of_their_mean_size": null}, "PBEsol against r²SCAN": {"on_each_atom's_sign": {"agree": 2, "disagree": 0}, "on_each_pair's_order": {"agree": 0, "disagree": 0, "too_close_to_tell": 1}, "mean_difference": -0.015, "mean_absolute_difference_as_percent_of_the_mean_size": 6.7, "mean_absolute_difference_in_changes_between_atoms_as_percent_of_their_mean_size": null}}, "median minutes for one hole on 32 CPUs, with each functional starting from the last one's orbitals": {"PBEsol": 8.5, "r²SCAN": 7.0, "LAK": 4.6}, "run_times": ["single points of the ground state in VASP, in PBEsol, then r²SCAN, then LAK, 2 runs (312 atoms): 1,322 to 1,690 s each on 32 vCPUs (AMD EPYC).", "single points with a core hole in VASP, in PBEsol, then r²SCAN, then LAK, 10 runs (312 atoms): 962 to 2,514 s each on 32 vCPUs (AMD EPYC, Intel Xeon)."]}